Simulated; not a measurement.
{"formula": "CrVO3", "space_group": "P1", "property": "refractive index and optical absorption", "method": {"name": "r²SCAN+U by independent particles, moved to HSE06's gap, without excitons, local fields, phonons or spin–orbit coupling", "program": "dft", "known_error": "We have no test on magnets, and in our tests on 54 other crystals with direct gaps over 1.2 eV, it missed the refractive index measured below the gap by 3% on average."}, "notes": ["The onsets share the error of HSE06's gap. In our tests on 44 magnetic insulators of 3d metals, HSE06 missed the measured gap, mostly an edge of absorption, by 0.7 eV on average, and was usually too wide.", "The remaining notes are on the crystal's structure and ground state.", "In our tests on oxides, the gap in r²SCAN with a U missed measured ones by 0.5 eV on average, and was about as often too wide as too narrow.", "r²SCAN+U can choose the wrong magnetic order, or give one to a crystal that really has none."], "caution": "Some of these results are doubtful; see the notes after them.", "values": {"refractive_index_at_long_wavelengths": 2.34, "electronic_permittivity": 5.48, "refractive_index_at_589_nm": 2.49, "refractive_index_at_589_nm_by_polarisation": {"at 37° from b": 2.43, "at 44° from a": 2.49, "at 44° from c": 2.54}, "birefringence_at_long_wavelengths": 0.056, "birefringence_at_589_nm": 0.108, "abbe_number": null, "onset_of_direct_absorption_at_1_per_μm_eV": 2.53, "onset_above_band_gap_eV": 0.01, "onset_of_direct_absorption_at_10_per_μm_eV": 2.82, "direct_absorption_at_589_nm_per_μm": 0, "efficiency_of_an_ideal_solar_cell_0.5_μm_thick_by_direct_absorption_percent": 11.4}, "structure": {"cell": {"a": 4.986, "b": 5.442, "c": 8.65, "alpha": 105.16, "beta": 90.11, "gamma": 117.6}, "sites": [["Cr", "1a", 0, 0, 0], ["Cr", "1a", 0.0406, 0.0845, 0.3441], ["Cr", "1a", 0.5403, 0.0845, 0.8477], ["Cr", "1a", 0.7475, 0.4951, 0.2466], ["V", "1a", 0.2445, 0.4906, 0.7494], ["V", "1a", 0.2978, 0.5914, 0.0976], ["V", "1a", 0.4963, 0.9924, 0.4993], ["V", "1a", 0.7939, 0.5908, 0.5982], ["O", "1a", 0.0502, 0.793, 0.4468], ["O", "1a", 0.0454, 0.7942, 0.1452], ["O", "1a", 0.0899, 0.7945, 0.7985], ["O", "1a", 0.4517, 0.287, 0.0466], ["O", "1a", 0.4885, 0.2924, 0.7045], ["O", "1a", 0.4937, 0.2909, 0.3939], ["O", "1a", 0.5525, 0.7961, 0.6454], ["O", "1a", 0.5499, 0.7959, 0.9518], ["O", "1a", 0.5915, 0.7857, 0.2958], ["O", "1a", 0.949, 0.2911, 0.5455], ["O", "1a", 0.9893, 0.2897, 0.8954], ["O", "1a", 0.9919, 0.2904, 0.2]], "relaxed_in": "r²SCAN+U (U = 1 eV on Cr and 1 eV on V)", "starting_structure": "a calculated one from the Materials Project"}, "ground_state": {"method": "r²SCAN+U", "program": "dft", "energy_above_hull_meV_per_atom": 7, "magnetic_order": "antiferromagnetic"}, "notes_on_the_results": {"notes": ["Every transition is moved up by 1.44 eV, which makes the least direct gap 2.53 eV, as in HSE06. That is also its band gap, to within 0.02 eV.", "The transition across r²SCAN+U's least direct gap is weak: its Kane energy 2|p|²/m is 0.02 eV, as a mean over polarisations. No transition at that point up to 3.0 eV higher has a mean Kane energy of 1 eV.", "Some polarisation reaches 1 per μm at 2.53 eV, and at 2.78 eV all of them do, a spread of 0.25 eV. The first polarisation lies at 17° from a and the last at 39° from b, 82° apart.", "Up to 10 eV, the mean ε₂, smoothed by 0.1 eV, has peaks of 1.9 at 3.2 eV, 3.9 at 4.3 eV and 6.5 at 7.6 eV.", "The mean index rises by 0.2394 from 656 to 486 nm, for an Abbe number of 6.2, which doesn't count, since the crystal absorbs at or near those wavelengths.", "Sunlight (AM1.5G) offers 5.9 mA/cm² above the band gap of 2.52 eV, of which a film 500 nm thick on a mirror, with no reflection at its front, absorbs 5.6. With only the radiative loss of a perfect absorber with that gap, a film's efficiency would be 11.4%. That is as uncertain as the absorption near the edge.", "The shift exceeds the gap that it corrects, so the strength of the absorption near the edge is uncertain. Where that absorption is strong, the index is uncertain too, even at long wavelengths. In a magnet one shift for all transitions is crude, and those within an ion's own shell, which colour many such crystals, are missing."]}, "run_times": {"this_property": ["HSE06 single point with band energies (40 atoms, 24 k-points, bands at 6 k-points, spin-polarised): 5.9 min on 32 vCPUs (Intel Xeon).", "r²SCAN+U single point with independent-particle optics (40 atoms, 128 k-points, 357 bands, k·p interpolation between the k-points, spin-polarised): 16 min on 16 vCPUs (Intel Xeon).", "r²SCAN+U single point with independent-particle optics (40 atoms, 128 k-points, 1 k-point for the optics, 128 empty bands, spin-polarised): 16 min on 16 vCPUs (Intel Xeon).", "Together these used 12 vCPU-hours."]}}